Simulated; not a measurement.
{"formula": "WAlGe", "space_group": "I4mm", "property": "orbital make-up of the electronic states", "method": {"name": "r²SCAN, with Löwdin's projections of the states", "program": "our DFT code", "known_error": "In our tests on 61 crystals, our DFT code and VASP agreed within 0.05 eV on a centre and 1 point on a share nine times in ten, but another choice of orbitals often changes a share by 10 to 60% of itself, and typically moves a centre by 0.1 eV, or by 0.3 for an early metal's d and 0.7 for a metal's p."}, "notes": ["Our DFT code projects the states on free atoms' orbitals, made orthogonal by Löwdin's method, and our own script averages over energy, so counts and shares are approximate.", "A shell's centre is the mean energy of the middle 80% of its filled states, over all its element's atoms, and its marks are the means around their 10% and 90% points. Its count includes its share of the bonds, so a formally empty shell has one too.", "Energies are from the Fermi level, and states are counted down to −17 eV. A shell may have gaps between its marks, so its centre is a mean and needn't be a level. Weight in a distant band can pull a mark far out, and the centre too.", "Densities of states are of both spins, and are converged to about 5%, except beside narrow peaks and in dips. Those at the Fermi level are averaged over about 0.1 eV, so beside a steep edge they take in its tail.", "The rest of the states lies in shells that aren't named, such as most elements' outer s, or in no orbital, as between the atoms. Most metals' empty p shells aren't projected on, so their neighbours' counts and shares take in part of that weight.", "These states are calculated without spin–orbit coupling, which would split W 5d."], "caution": "The crystal's structure or ground state is in some doubt; see the notes after the results.", "values": {"filled_shells": {"W 5d": {"electrons_per_atom": 5.2, "centre_eV": -2.19, "lower_mark_eV": -6.0, "upper_mark_eV": -0.6}, "Al 3p": {"electrons_per_atom": 2.1, "centre_eV": -4.08, "lower_mark_eV": -10.3, "upper_mark_eV": -0.8}, "Ge 4s": {"electrons_per_atom": 1.2, "centre_eV": -8.68, "lower_mark_eV": -11.5, "upper_mark_eV": -2.6}, "Ge 4p": {"electrons_per_atom": 2.8, "centre_eV": -3.8, "lower_mark_eV": -7.6, "upper_mark_eV": -1.0}}, "states_at_the_fermi_level_per_eV_per_atom": 0.45, "mean_states_per_eV_per_atom_in_ranges_from_the_fermi_level": {"−1.5 to 0 eV": 0.8, "−0.3 to 0 eV": 0.42, "0 to 0.3 eV": 0.42, "0 to 1.5 eV": 0.23}, "shares_at_the_fermi_level_percent": {"W 5d": 72, "Al 3p": 13, "Ge 4p": 9, "Ge 4s": 2, "the rest": 4}, "states_at_the_fermi_level_per_eV_per_atom_of_its_element": {"W 5d": 0.97, "Al 3p": 0.17, "Ge 4s": 0.024, "Ge 4p": 0.12}}, "structure": {"cell": {"a": 3.267, "c": 8.423}, "sites": [["W", "2a", 0, 0, 0], ["Al", "2a", 0, 0, 0.3271], ["Ge", "2a", 0, 0, 0.657]], "relaxed_in": "r²SCAN", "starting_structure": "a calculated one from the Alexandria database"}, "ground_state": {"method": "r²SCAN", "program": "our DFT code", "energy_above_hull_meV_per_atom": 84, "magnetic_order": "none"}, "notes_on_the_results": {"notes": ["Within 1.5 eV of the Fermi level the density of states, per eV and atom and averaged over about 0.1 eV, is highest (1.48) at −1.30 eV. It stays above half of that from −1.83 to −0.78 eV, which reaches beyond those 1.5 eV. Within 1.5 eV of the Fermi level it is lowest (0.050) at +1.10 eV.", "The remaining notes are on the crystal's structure and ground state.", "Another structure of this formula, one built by analogy with a form of MoAlGe, in space group P3_212, lies 64 meV per atom below the crystal."]}, "run_times": {"this_property": ["Our DFT code, r²SCAN single point with density of states (3 atoms, 12×12×12 k-mesh, 22×22×22 k-mesh for the density of states): 65 s on 4 vCPUs (Intel Xeon)."]}}